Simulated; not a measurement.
{"formula": "Sr3IrN3", "space_group": "P6_3/m", "property": "magnetic ground state among collinear orders", "method": {"name": "r²SCAN", "program": "dft", "known_error": "On metals with no moment on V to Ni or in an f shell in our tests, it told rightly whether a magnet has a net moment or is an antiferromagnet in 4 of 7, gave moments to 7 of 18 that have no magnetic order, and made weak magnets' moments several times too large. Its competing phases and elements may have used any of our builds. Put on one zero, their energies agreed within 0.13 meV per atom in nine of ten, but about one magnetic run in fifty ended in another state."}, "notes": ["The moments are spins alone, and a site's is that within a sphere whose radius is about 0.4 of its atom's shortest bond.", "The values with spin–orbit coupling rest on a further run, with no atom moved and the spins started along c. All the others leave it out.", "r²SCAN can give a metal moments that are too large, or that the real one lacks, and can choose the wrong order."], "caution": "Some of these results are doubtful; see the notes after them.", "values": {"magnetic_order": "ferromagnetic", "kind_of_order_is_decided_in_this_method": true, "net_moment_μB_per_formula_unit": 0.93, "magnetisation_T": 0.08, "site_moments_μB": {"Ir": 0.17, "N": 0.1}, "spin_polarisation_at_fermi_level_percent": -66, "with_spin_orbit": {"sizes_of_spin_moments_μB": {"Ir": 0.16}, "net_spin_moment_μB_per_formula_unit": 0.79}, "without_it_on_the_same_k_points": {"sizes_of_spin_moments_μB": {"Ir": 0.17}, "net_spin_moment_μB_per_formula_unit": 0.81}, "list_of_orders": [{"order": "parallel spins", "energy_meV_per_magnetic_atom": 0}, {"order": "spins opposed in 1/3 of the Ir–Ir pairs at 5.17 Å", "energy_meV_per_magnetic_atom": 9.0}]}, "structure": {"cell": {"a": 7.696, "c": 5.294}, "sites": [["Sr", "6h", 0.3623, 0.0973, 0.25], ["Ir", "2c", "1/3", "2/3", 0.25], ["N", "6h", 0.1059, 0.6992, 0.25]], "relaxed_in": "r²SCAN", "starting_structure": "a calculated one from the Materials Project"}, "ground_state": {"method": "r²SCAN", "program": "dft", "energy_above_hull_meV_per_atom": 40}, "notes_on_the_results": {"notes": ["By their coarse meshes of k-points, the list's energies can be several meV off.", "The polarisation is averaged over about 0.1 eV, and is negative since it favours the minority spin.", "This is the lowest state found from 12 collinear starts. The list's distances and energies, per Ir, are from rougher runs with fewer k-points, on one structure close to the final one. With the two compared states relaxed and with the full k-points, the best other state lies 9.5 meV per Ir higher. Most of the moment lies outside the spheres of the atoms that count as magnetic, so these energies aren't couplings between those atoms' spins."]}}